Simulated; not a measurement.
{"formula": "La4CuMn3O12", "space_group": "P-1", "property": "magnetic ground state among collinear orders", "method": {"name": "r²SCAN+U (U = 1.7 eV on Mn)", "program": "dft", "known_error": "On oxides and halides with a U in our tests, it told rightly whether a magnet has a net moment or is an antiferromagnet in 158 of 184, missed measured ordered moments by 0.3 μB on average, and gave an order to 10 of 11 that really have none. Its competing phases and elements may have used any of our builds. Put on one zero, their energies agreed within 0.13 meV per atom in nine of ten, but about one magnetic run in fifty ended in another state."}, "notes": ["The moments are spins alone, and a site's is that within a sphere whose radius is about 0.4 of its atom's shortest bond.", "A label such as Mn1 counts that element's sites, in the structure's order.", "The polarisation is averaged over about 0.1 eV."], "caution": "Some of these results are doubtful; see the notes after them.", "values": {"magnetic_order": "ferrimagnetic", "kind_of_order_is_decided_in_this_method": false, "net_moment_μB_per_formula_unit": 10.0, "magnetisation_T": 0.49, "site_moments_μB": {"Cu": -0.65, "Mn1": 3.17, "Mn2": 3.06, "Mn3": 3.41, "O1": -0.06, "O2": -0.06, "O5": -0.06}, "spin_polarisation_at_fermi_level_percent": 100, "whole_band_gap_of_the_insulating_spin_eV": 2.72, "list_of_orders": [{"order": "the ground state's order (spins opposed in all of the Cu–Mn1 pairs at 3.86 Å, none of the Mn2–Mn3 pairs at 3.86 Å, all of the Cu–Mn2 pairs at 3.87 Å and all at 4.02 Å)", "energy_meV_per_magnetic_atom": -16.7}, {"order": "parallel spins", "energy_meV_per_magnetic_atom": 0}, {"order": "spins opposed in half of the Cu–Mn1 pairs at 3.86 Å, half of the Mn2–Mn3 pairs at 3.86 Å, all of the Cu–Mn2 pairs at 3.87 Å and all at 4.02 Å", "energy_meV_per_magnetic_atom": 0.7}, {"order": "spins opposed in all of the Cu–Mn1 pairs at 3.86 Å, all of the Mn2–Mn3 pairs at 3.86 Å, all of the Cu–Mn2 pairs at 3.87 Å and all at 4.02 Å", "energy_meV_per_magnetic_atom": 85}]}, "structure": {"cell": {"a": 5.535, "b": 5.515, "c": 7.797, "alpha": 90.11, "beta": 89.98, "gamma": 90.09}, "sites": [["La", "2i", 0.0073, 0.4722, 0.2451], ["La", "2i", 0.4962, 0.9766, 0.2455], ["Cu", "1a", 0, 0, 0], ["Mn", "1b", 0, 0, 0.5], ["Mn", "1e", 0.5, 0.5, 0], ["Mn", "1h", 0.5, 0.5, 0.5], ["O", "2i", 0.0697, 0.9879, 0.7412], ["O", "2i", 0.2296, 0.7134, 0.0358], ["O", "2i", 0.2266, 0.7261, 0.4606], ["O", "2i", 0.2726, 0.2254, 0.4622], ["O", "2i", 0.2872, 0.2269, 0.0347], ["O", "2i", 0.4315, 0.4924, 0.7495]], "relaxed_in": "r²SCAN+U (U = 1.7 eV on Mn)", "starting_structure": "a guess, made by putting other elements into another crystal's structure, and relaxing or resizing it with learned potentials"}, "ground_state": {"method": "r²SCAN+U", "program": "dft", "energy_above_hull_meV_per_atom": 0}, "notes_on_the_results": {"notes": ["By their coarse meshes of k-points, the list's energies can be several meV off.", "Spins are opposed in all of the Cu–Mn1 pairs at 3.90 Å and in none of the Mn2–Mn3 pairs at 3.90 Å. The pairs that O bridges at over 140° are Cu–O–Mn at 3.90 Å (157 to 159°), all opposed; and Mn–O–Mn at 3.90 Å (158 to 160°), all parallel.", "This is the lowest state found from 33 collinear starts. The list's distances and energies, per Cu or Mn atom, are from rougher runs with fewer k-points, on the structure relaxed from parallel spins. With the two compared states relaxed and with the full k-points, this state lies 40 meV per Cu or Mn atom below parallel spins. The list leaves out further states, from +4.2 up.", "This order ends lower than in the list, after a relaxation that strains the crystal by up to 2.8% and shifts atoms by up to 0.13 Å.", "The electrons with a U may settle in several states, and this is the lowest that a search found in this cell.", "It is a half-metal, with its gap in the minority spin.", "The crystal comes out as a metal with its U, which suits insulators: a U favours moments, and an order of charges or orbitals that would open a gap can be missed."]}}